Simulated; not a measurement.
{"material": "amorphous Sn₆₀Ga₃₁W₉ oxide", "family": "amorphous oxide semiconductors", "design": {"base": "Sn", "second": "Ga", "second_percent": 31, "third": "W", "third_percent": 9, "fourth": null, "fourth_percent": 0}, "nominal_atomic_percent": {"Ga": 10.56, "O": 65.93, "Sn": 20.44, "W": 3.07}, "method": "One cell of this glass, which learned potentials quenched from the melt and DFT then relaxed. One cell's values scatter about the glass's. Springs kept the hot anions from pairing. So fast a quench leaves more disorder than a real glass has, and the composition may really crystallise or unmix. VASP then calculated the cells in r²SCAN+rVV10 at one k-point, without spin. A cell counts as relaxed if no force is over 0.15 eV/Å. A learned potential proposes how the ions follow a strain or a field, and directions in which it slides are pinned. That can leave one cell's modulus a fifth too high. The moduli are Voigt's averages, an upper bound. Neighbours are counted within 1.32 times the cation's usual distance to its three nearest anions, and their means are over the cations. The mean bond length averages each kind of bond's median. The formation energy is from the elements' crystals and molecules, whose runs had their own cutoff and k-meshes, with no correction. The electrons' responses are plain r²SCAN's. ε∞ is from our DFT code, by perturbation theory on a 3×3×3 mesh, with the cells as VASP had relaxed them. The ions' part of κ is VASP's, with Born charges from a finite field at one k-point. The spectrum is VASP's, of independent electrons on a 3×3×3 mesh, with the empty bands raised by HSE06's shift. Tauc's line is fitted where α is 30,000 to 200,000 per cm, and no gap is given where it ends well below the cells' lowest transitions. The index is at 633 nm, from our DFT code's ε∞, with that spectrum's dispersion.", "check_against_measurements": {"summary": "Against measurements on dense films and bulk glasses of oxides and oxynitrides, this method's mean error, and its root-mean-square error in a change, were: density 1% low and 5% (45 cases); Young's modulus 18% low and 21% (29 cases); index 1% high and 3% (34 cases); dielectric constant κ 3% low and 37% (76 cases); Tauc gap 13% low and 23% (31 cases, and 1 with no value). Over amorphous materials of all sorts, they were 1% high and 2% for 50 bond lengths, and 1% high and 13% for 53 coordination numbers. No formation energy or thermal conductivity was compared. Those cases had ε∞ from VASP's finite field at one k-point, so the index and κ with our DFT code's ε∞ haven't been compared with measurements.", "properties": {"density": {"bar": "met", "least_change_taken_as_resolved": "12%"}, "Young's modulus": {"bar": "missed, with an error in a change of 21% (23% among films), against a bar of 11% and 64% for predicting no change", "least_change_taken_as_resolved": "26%"}, "refractive index": {"bar": "missed, with an error in a change of 4.1% among films, against a bar of 3.5% and 19% for predicting no change", "least_change_taken_as_resolved": "7%"}, "dielectric constant κ": {"bar": "missed, with an error in a change of 37% (45% among films), against a bar of 15% and 90% for predicting no change", "least_change_taken_as_resolved": "57%"}, "mean bond length": {"bar": "missed, with an error in a change of 2.7% among films, against a bar of 2% and 22% for predicting no change", "least_change_taken_as_resolved": "4%"}, "mean coordination number": {"bar": "missed, with an error in a change of 13% (15% among films), against a bar of 10% and 69% for predicting no change", "least_change_taken_as_resolved": "17%"}}}, "atoms_in_the_cell": {"Ga": 10, "O": 64, "Sn": 20, "W": 3}, "density_g_per_cm3": 6.277, "youngs_modulus_gpa": 118.077, "mean_coordination": 5.424, "mean_bond_length_angstrom": 1.998, "formation_energy_ev_per_atom": -1.85, "static_dielectric_constant": 13.366, "refractive_index": 2.066, "tauc_gap_ev": 2.953, "bulk_modulus_gpa": 102.237, "shear_modulus_gpa": 45.153, "electronic_dielectric_constant": 4.09, "hse06_gap_between_levels_at_gamma_ev": 2.797, "failures": [], "structure_from_the_learned_potential": {"cubic_cell_side_angstrom": 10.747, "positions_angstrom": {"Ga": [[2.33, 2.316, 10.51], [5.328, 7.609, 5.671], [4.243, 5.448, 9.4], [10.378, 2.073, 6.976], [7.434, 5.158, 8.183], [8.56, 4.956, 5.27], [6.996, 2.269, 6.356], [4.848, 3.673, 1.19], [2.041, 7.387, 10.091], [2.232, 8.065, 6.963]], "O": [[10.317, 10.148, 2.524], [2.678, 2.762, 4.219], [8.816, 6.83, 5.034], [5.19, 1.171, 10.401], [5.456, 5.931, 4.905], [8.314, 5.2, 9.816], [1.067, 1.906, 2.35], [2.397, 8.045, 3.393], [2.983, 0.106, 4.444], [4.963, 9.902, 8.707], [2.498, 5.491, 8.622], [9.122, 2.341, 0.566], [9.116, 7.855, 0.842], [4.129, 3.947, 10.296], [4.018, 7.248, 9.881], [0.197, 7.07, 2.742], [0.598, 1.622, 5.403], [9.795, 8.726, 8.405], [5.492, 9.486, 1.302], [7.776, 5.012, 3.523], [3.511, 2.3, 1.238], [0.709, 0.586, 7.748], [6.432, 2.735, 1.698], [9.431, 5.046, 1.503], [4.356, 4.54, 2.874], [9.69, 0.043, 10.265], [4.426, 7.028, 2.443], [5.719, 2.106, 7.748], [1.004, 3.509, 10.402], [3.602, 4.07, 6.815], [9.483, 1.863, 3.239], [9.558, 2.28, 8.592], [6.266, 5.146, 1.058], [7.561, 10.513, 2.722], [5.061, 9.078, 4.541], [0.769, 3.707, 7.173], [1.153, 6.565, 6.698], [1.035, 8.751, 0.208], [7.438, 0.051, 0.165], [6.847, 0.461, 5.521], [7.226, 2.76, 9.804], [4.06, 7.68, 7.012], [10.249, 4.429, 4.88], [4.868, 0.679, 3.023], [1.254, 0.754, 10.744], [7.621, 0.415, 8.245], [8.797, 1.921, 5.925], [7.264, 7.528, 2.63], [1.417, 9.183, 5.871], [9.315, 9.657, 5.398], [2.213, 6.254, 0.928], [2.639, 5.392, 4.954], [2.683, 10.132, 1.936], [5.52, 2.554, 5.081], [3.066, 1.633, 8.931], [8.661, 6.522, 7.723], [7.531, 4.167, 6.624], [1.234, 4.538, 2.611], [3.844, 0.491, 6.779], [5.748, 5.888, 8.394], [7.139, 8.029, 9.88], [1.96, 8.692, 8.678], [6.671, 8.199, 6.852], [0.268, 6.379, 9.93]], "Sn": [[9.062, 6.601, 2.883], [8.604, 0.431, 4.371], [2.553, 6.053, 2.976], [4.169, 3.998, 4.889], [9.163, 7.161, 9.643], [0.583, 10.064, 9.349], [7.881, 3.945, 0.657], [4.951, 0.41, 5.071], [7.431, 8.908, 1.029], [6.016, 5.906, 2.924], [2.888, 1.275, 2.796], [0.975, 8.853, 2.19], [0.574, 5.047, 0.709], [0.433, 3.038, 3.891], [5.511, 7.985, 8.638], [8.756, 8.217, 6.589], [4.154, 8.994, 2.735], [6.178, 0.776, 1.512], [1.902, 0.282, 6.137], [10.351, 1.008, 1.331]], "W": [[8.349, 1.321, 9.532], [4.718, 0.955, 8.705], [1.977, 4.971, 6.962]]}}, "structure_relaxed_by_dft": {"cubic_cell_side_angstrom": 10.713, "positions_angstrom": {"Ga": [[2.339, 2.394, 10.466], [5.314, 7.589, 5.673], [4.186, 5.409, 9.339], [10.357, 2.056, 6.976], [7.415, 5.083, 8.291], [8.374, 4.779, 5.372], [7.05, 2.066, 6.5], [4.815, 3.67, 1.184], [2.046, 7.352, 10.016], [2.21, 8.071, 6.88]], "O": [[10.346, 10.19, 2.574], [2.707, 2.751, 4.23], [8.638, 6.693, 5.151], [5.079, 1.171, 10.389], [5.457, 5.902, 4.915], [8.327, 5.213, 9.896], [1.077, 1.93, 2.357], [2.377, 7.992, 3.348], [3.006, 0.093, 4.412], [4.957, 9.865, 8.688], [2.434, 5.538, 8.587], [9.026, 2.306, 0.572], [9.263, 8.131, 0.68], [4.024, 3.906, 10.249], [4.002, 7.216, 9.871], [0.15, 7.019, 2.668], [0.609, 1.646, 5.357], [9.746, 8.738, 8.337], [5.53, 9.409, 1.321], [7.623, 4.813, 3.603], [3.481, 2.326, 1.26], [0.693, 0.571, 7.686], [6.398, 2.703, 1.677], [9.399, 4.96, 1.587], [4.341, 4.542, 2.89], [9.658, 0.093, 10.203], [4.469, 7.033, 2.456], [5.608, 2.102, 7.761], [0.921, 3.499, 10.437], [3.559, 4.065, 6.827], [9.453, 1.91, 3.211], [9.593, 2.341, 8.616], [6.197, 5.117, 1.045], [7.618, 10.485, 2.6], [5.074, 9.051, 4.524], [0.671, 3.771, 6.985], [1.097, 6.581, 6.61], [1.125, 8.758, 0.192], [7.363, 0.058, 0.01], [6.887, 0.406, 5.435], [7.198, 2.823, 9.741], [4.021, 7.624, 6.991], [10.059, 4.596, 4.571], [4.883, 0.673, 2.989], [1.27, 0.785, 10.711], [7.65, 0.652, 8.022], [8.831, 1.948, 5.855], [7.47, 7.339, 2.556], [1.373, 9.178, 5.776], [9.245, 9.516, 5.269], [2.242, 6.225, 0.921], [2.648, 5.388, 4.959], [2.672, 10.11, 1.918], [5.528, 2.506, 5.135], [2.948, 1.632, 8.856], [8.598, 6.483, 7.758], [7.503, 4.01, 6.781], [1.262, 4.544, 2.627], [3.837, 0.441, 6.752], [5.723, 5.837, 8.387], [7.092, 7.964, 9.907], [1.941, 8.684, 8.602], [6.632, 8.204, 6.875], [0.265, 6.389, 9.916]], "Sn": [[9.157, 6.255, 3.191], [8.649, 0.41, 4.294], [2.632, 6.011, 2.947], [4.201, 3.972, 4.917], [9.131, 7.191, 9.622], [0.601, 10.058, 9.327], [7.838, 3.936, 0.706], [4.97, 0.429, 5.039], [7.493, 8.873, 1.072], [6.042, 5.904, 2.918], [2.885, 1.27, 2.786], [0.928, 8.797, 2.16], [0.552, 5.085, 0.739], [0.444, 3.07, 3.88], [5.492, 7.947, 8.655], [8.702, 8.179, 6.598], [4.131, 8.991, 2.733], [6.154, 0.746, 1.436], [1.907, 0.292, 6.083], [10.351, 1.046, 1.308]], "W": [[8.325, 1.368, 9.492], [4.609, 0.942, 8.683], [1.945, 5.005, 6.899]]}}, "run_times": ["r²SCAN response to a field in our DFT code, 4 runs (97 to 102 atoms): 26 to 35 s each on one H100."]}